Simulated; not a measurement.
{"formula": "MgTiPdAu", "space_group": "F-43m", "property": "Mössbauer parameters", "of": {"nucleus": "197Au"}, "method": {"name": "r²SCAN", "program": "dft", "known_error": "In our tests on ten salts, and no alloy, its splittings missed the measured ones by 0.4 mm/s on average, and by as much where they were small."}, "notes": ["The parameters are for atoms at rest. They are calculated with harder PAW data than usual. Velocities are for the γ ray of 77.3 keV.", "The line was fitted to shifts from −1.47 to +2.45 mm/s, so one outside that range may be further off.", "The values leave out spin–orbit coupling."], "structure": {"cell": {"a": 6.398}, "sites": [["Mg", "4a", 0, 0, 0], ["Ti", "4b", 0.5, 0.5, 0.5], ["Pd", "4c", 0.25, 0.25, 0.25], ["Au", "4d", 0.75, 0.75, 0.75]], "relaxed_in": "r²SCAN", "starting_structure": "a calculated one from the Alexandria database"}, "values": {"sites": {"Au": {"isomer_shift_mm_per_s": null, "quadrupole_splitting_mm_per_s": 0}}}, "ground_state": {"method": "r²SCAN", "program": "dft", "energy_above_hull_meV_per_atom": 54, "magnetic_order": "none"}, "notes_on_the_results": {"notes": ["At Au the isomer shift comes out as +5.28 mm/s.", "By Löwdin's projections, Au's d orbitals hold 9.65 electrons. These counts move charge from anions to cations, so they compare only between sites with like neighbours, and to about 0.03 electron.", "The isomer shift is against a source in Pt, from the density at the nucleus by a straight line that is fitted to the measured shifts of 12 sites. It misses those by nearly a fifth of their range, so the shift isn't given as a value."]}, "run_times": {"this_property": ["r²SCAN single point with electric field gradients, 2 runs (4 atoms, 800 eV cutoff): 50 s (18×18×18 k-mesh) and 88 s (25×25×25 k-mesh) on 4 vCPUs (Intel Xeon).", "r²SCAN single point (4 atoms, 15×15×15 k-mesh): 26 s on 4 vCPUs (Intel Xeon).", "Together these used 11 vCPU-minutes."]}}